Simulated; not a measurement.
{"formula": "Nb2PdS6", "space_group": "C2/m", "property": "surface energy and work function", "of": {"face": "(2 0 -1)", "termination": "S, with 2 S at 0.52 Å beneath it as cut"}, "method": {"name": "r²SCAN+rVV10 on a slab", "program": "dft", "known_error": "In our r²SCAN tests, work functions were 0.2 eV too low on average and up to 0.7 (37 faces of 16 crystals), and five elements' mean surface energies within 21% of measurement; compounds' are untested."}, "notes": ["The surface stress is rough: in our test on one face of a metal, it went from 0.8 to 1.9 N/m with the mesh and the thickness.", "Layers, chains or molecules can stay where the learned potential left them, with forces under the limit, so the outer atoms' moves are unsure.", "The cut breaks no bond between nearest neighbours.", "The slab is bare and stoichiometric. A learned potential (PET-OMat) chose its cut and starting positions, from which r²SCAN+rVV10 relaxed it. A reconstruction may have been missed, and no other thickness was tried."], "structure": {"cell": {"a": 11.886, "b": 3.28, "c": 9.978, "beta": 115.8}, "sites": [["Pd", "2a", 0, 0, 0], ["Nb", "4i", 0.3157, 0, 0.7076], ["S", "4i", 0.0114, 0, 0.2402], ["S", "4i", 0.2174, 0, 0.1263], ["S", "4i", 0.34, 0, 0.4596]], "relaxed_in": "r²SCAN+rVV10", "starting_structure": "a calculated one from the Materials Project", "slab": {"atoms": 27, "thickness_A": 17.6, "surface_cell": {"a": 3.28, "b": 9.27, "gamma": 79.8}}}, "values": {"surface_energy_J_per_m2": 0.2, "cleavage_energy_meV_per_A2": 24.6, "work_function_eV": 5.8, "tensile_surface_stress_averaged_over_directions_N_per_m": 0.2, "outer_atoms_move_out_from_slab_middle_A": {"S": 0.02}}, "ground_state": {"method": "r²SCAN+rVV10", "program": "dft", "energy_above_hull_meV_per_atom": 0, "magnetic_order": "none"}, "run_times": {"this_property": ["The learned potential PET-OMat, first guess at the structure, which DFT may not use (9 atoms): 13 s on 4 vCPUs (AMD EPYC).", "The learned potential PET-OMat, screening and relaxations of candidate slabs, 2 runs (at most 112 atoms): 82 s (1 face) and 3.5 min (15 faces) on 16 vCPUs (AMD EPYC).", "r²SCAN+rVV10 relaxation in a fixed cell, 2 runs (cell with vacuum): 27 s (27 atoms, 44 k-points, 4 steps) and 77 s (36 atoms, 22 k-points, 8 steps) on 16 vCPUs (AMD EPYC).", "r²SCAN+rVV10 single point, 4 runs: from 24 s (9 atoms, 1,173 k-points) to 47 s (36 atoms, 51 k-points, cell with vacuum) on 16 vCPUs (AMD EPYC), summing to 2.4 min.", "Together these used 2.4 vCPU-hours.", "These runs were for 2 cuts of its faces together."]}}